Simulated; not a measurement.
{"formula": "Ni7Pt4Ge", "space_group": "Cm", "property": "magnetic ground state among collinear orders", "method": {"name": "r²SCAN", "program": "dft", "known_error": "On metals of V to Ni other than oxides and halides in our tests, it told rightly whether a magnet has a net moment or is an antiferromagnet in 82 of 96, made strong magnets' net moments 14% too large on average, and gave moments to 13 of 22 that have no magnetic order. Its competing phases and elements may have used any of our builds. Put on one zero, their energies agreed within 0.13 meV per atom in nine of ten, but about one magnetic run in fifty ended in another state."}, "notes": ["The moments are spins alone, and a site's is that within a sphere whose radius is about 0.4 of its atom's shortest bond.", "A label such as Ni1 counts that element's sites, in the structure's order.", "The values with spin–orbit coupling rest on a further run, with no atom moved and the spins started along c. All the others leave it out.", "Moments that are too large can reverse the polarisation's sign, as they do in iron.", "In our tests r²SCAN made most magnetic metals' net moments too large, a few by over half. A weak moment can be several times too large, and even a large one may not be real."], "caution": "Some of these results are doubtful; see the notes after them.", "structure": {"cell": {"a": 13.289, "b": 2.702, "c": 8.918, "beta": 109.3}, "sites": [["Ni", "2a", 0, 0, 0], ["Ni", "2a", 0.0527, 0, 0.7545], ["Ni", "2a", 0.2697, 0, 0.2466], ["Ni", "2a", 0.336, 0, 0.9894], ["Ni", "2a", 0.4556, 0, 0.5075], ["Ni", "2a", 0.6111, 0, 0.2487], ["Ni", "2a", 0.7321, 0, 0.757], ["Pt", "2a", 0.1154, 0, 0.5115], ["Pt", "2a", 0.6701, 0, 0.9981], ["Pt", "2a", 0.7928, 0, 0.5046], ["Pt", "2a", 0.9381, 0, 0.2419], ["Ge", "2a", 0.3996, 0, 0.7635]], "relaxed_in": "r²SCAN", "starting_structure": "a calculated one from the Alexandria database"}, "values": {"magnetic_order": "ferromagnetic", "kind_of_order_is_decided_in_this_method": true, "net_moment_μB_per_formula_unit": 5.75, "magnetisation_T": 0.44, "site_moments_μB": {"Ni1": 0.62, "Ni2": 0.55, "Ni3": 0.88, "Ni4": 0.69, "Ni5": 0.76, "Ni6": 0.93, "Ni7": 0.71, "Pt1": 0.28, "Pt2": 0.32, "Pt3": 0.18, "Pt4": 0.31}, "spin_polarisation_at_fermi_level_percent": -52, "with_spin_orbit": {"sizes_of_spin_moments_μB": {"Ni": {"from": 0.52, "to": 0.92}, "Pt": {"from": 0.17, "to": 0.31}}, "net_spin_moment_μB_per_formula_unit": 5.53}, "without_it_on_the_same_k_points": {"sizes_of_spin_moments_μB": {"Ni": {"from": 0.54, "to": 0.95}, "Pt": {"from": 0.19, "to": 0.32}}, "net_spin_moment_μB_per_formula_unit": 5.79}, "list_of_orders": [{"order": "parallel spins", "energy_meV_per_magnetic_atom": 0}, {"order": "spins opposed in all of the Ni1–Ni4 pairs at 2.54 Å, none of the Ni2–Ni5 pairs at 2.54 Å and all of the Ni3–Ni5 pairs at 2.78 Å", "energy_meV_per_magnetic_atom": 12.7}, {"order": "spins opposed in none of the Ni1–Ni4 pairs at 2.54 Å, all of the Ni2–Ni5 pairs at 2.54 Å and none of the Ni3–Ni5 pairs at 2.78 Å", "energy_meV_per_magnetic_atom": 13.4}]}, "ground_state": {"method": "r²SCAN", "program": "dft", "energy_above_hull_meV_per_atom": 77}, "notes_on_the_results": {"notes": ["By their coarse meshes of k-points, the list's energies can be several meV off.", "The polarisation is averaged over about 0.1 eV, and is negative since it favours the minority spin.", "This is the lowest state found from 45 collinear starts. The list's distances and energies, per Ni, are from rougher runs with fewer k-points, on the structure relaxed from parallel spins. With the two compared states relaxed and with the full k-points, the best other state lies 11.6 meV per Ni higher. The list leaves out further states, from +15.6 up."]}}